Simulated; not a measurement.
{"formula": "Cu2ZnSnSe3S", "space_group": "P1", "property": "elastic stiffness", "method": {"name": "r²SCAN, from the stresses under strains of about 1% with the atoms relaxed, at 0 K", "program": "dft", "known_error": "In our tests of r²SCAN on semiconductors and insulators without moments, the bulk modulus was typically 6% from the measured one (167 crystals), and the shear modulus 4%, mostly too high (57)."}, "notes": ["The constants are the independent ones, in Voigt's notation, with x along a and y in the plane of a and b.", "The first three moduli are a polycrystal's, as Hill's means of Reuss's and Voigt's bounds, and they give the sound speeds and the Debye temperature. The hydrostatic bulk modulus is a single crystal's, in the limit of zero pressure. The minimum conductivity is Cahill's estimate of what vibrations alone would carry in the same solid fully disordered, at high temperature, and isn't the crystal's.", "An elastically stable crystal can still have unstable vibrations.", "The values leave out spin–orbit coupling.", "The remaining notes are on the crystal's structure and ground state.", "r²SCAN puts Cu's and Ag's filled d levels too high, so such a compound's gap is typically 0.6 to 1.1 eV too narrow, and can close."], "structure": {"cell": {"a": 5.625, "b": 5.627, "c": 6.872, "alpha": 114.05, "beta": 113.9, "gamma": 90.16}, "sites": [["Cu", "1a", 0, 0, 0], ["Cu", "1a", 0.2953, 0.7635, 0.5282], ["Zn", "1a", 0.5277, 0.4827, 0.0084], ["Sn", "1a", 0.7702, 0.2402, 0.5157], ["Se", "1a", 0.1623, 0.6411, 0.7755], ["Se", "1a", 0.3739, 0.373, 0.2542], ["Se", "1a", 0.9134, 0.8537, 0.2547], ["S", "1a", 0.6448, 0.1129, 0.7714]], "relaxed_in": "r²SCAN", "starting_structure": "a calculated one from the Materials Project"}, "values": {"bulk_modulus_GPa": 67.0, "shear_modulus_GPa": 28.2, "young_modulus_GPa": 74.1, "poisson_ratio": 0.32, "elastically_stable": true, "elastic_constants_GPa": {"C11": 89.8, "C12": 55.6, "C13": 55.6, "C22": 89.5, "C23": 55.7, "C33": 90.4, "C44": 39.7, "C55": 39.1, "C66": 39.1, "C14": 0.0, "C15": 0.6, "C16": -0.2, "C24": 0.1, "C25": 0.2, "C26": -0.5, "C34": 0.1, "C35": 0.7, "C36": -0.3, "C45": -0.3, "C46": -0.7, "C56": 0.0}, "density_g_per_cm3": 5.42, "hydrostatic_bulk_modulus_GPa": 67.0, "bulk_modulus_bounds_GPa": [67.0, 67.0], "shear_modulus_bounds_GPa": [25.9, 30.4], "universal_anisotropy_index": 0.88, "bulk_over_shear_modulus": 2.38, "young_moduli_along_x_y_z_GPa": [47.3, 47.0, 47.8], "linear_compressibilities_along_x_y_z_per_TPa": [5.0, 5.02, 4.9], "longitudinal_sound_speed_km_per_s": 4.39, "transverse_sound_speed_km_per_s": 2.28, "mean_sound_speed_km_per_s": 2.55, "debye_temperature_K": 270, "minimum_lattice_thermal_conductivity_W_per_m_K": 0.63}, "ground_state": {"method": "r²SCAN", "program": "dft", "energy_above_hull_meV_per_atom": 16, "magnetic_order": "none"}, "run_times": {"this_property": ["r²SCAN relaxation in a fixed cell for the elastic constants, 12 runs (8 atoms, 1,440 k-points): from 4.4 min (4 steps) to 11 min (5 steps) on 16 vCPUs (AMD EPYC), summing to 82 min."]}}